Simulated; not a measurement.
{"formula": "Sc3Pd12Cu", "space_group": "P4/mmm", "property": "plasma frequency and Fermi velocity", "method": {"name": "r²SCAN", "program": "The DFT code and BoltzTraP2 26.3.1", "known_error": "In our tests on 28 metals, its plasma frequencies missed the measured ones by 13% in the median and were mostly too high, most of all in the magnets Fe and FeSn, at 1.7 and 2.6 times the measured."}, "notes": ["BoltzTraP2 interpolated the bands from 10008 irreducible k-points. The sums over the Fermi surface are at 300 K, without spin–orbit coupling. The plasma frequency is Drude's, unscreened. All electrons are taken to have one mean free path λ, which isn't calculated. Correlations that make electrons heavier are left out."], "structure": {"cell": {"a": 3.949, "c": 15.723}, "sites": [["Sc", "1a", 0, 0, 0], ["Sc", "2g", 0, 0, 0.2546], ["Pd", "1c", 0.5, 0.5, 0], ["Pd", "1d", 0.5, 0.5, 0.5], ["Pd", "2h", 0.5, 0.5, 0.2539], ["Pd", "4i", 0, 0.5, 0.1271], ["Pd", "4i", 0, 0.5, 0.3807], ["Cu", "1b", 0, 0, 0.5]], "relaxed_in": "r²SCAN", "starting_structure": "a calculated one from the Alexandria database"}, "values": {"plasma_frequency_eV": 3.81, "rms_fermi_velocity_1e5_m_per_s": 3.11, "resistivity_times_mean_free_path_1e-16_ohm_m2": 13.8, "lowest_plasma_frequency_eV": 2.91, "highest_plasma_frequency_eV": 4.19, "resistivity_times_mean_free_path_along_best_axis_1e-16_ohm_m2": 11.8, "resistivity_times_mean_free_path_along_worst_axis_1e-16_ohm_m2": 20.9}, "ground_state": {"method": "r²SCAN", "program": "dft", "energy_above_hull_meV_per_atom": 19, "magnetic_order": "none"}, "notes_on_the_results": {"notes": ["The plasma frequency is 4.19 eV in the ab plane and 2.91 along c, with a root mean square of 3.81. On their own k-mesh, these sums have 0.88 states per eV and atom at the Fermi level.", "The resistivity times λ is 11.8 × 10⁻¹⁶ Ω m² in the ab plane and 20.9 along c, with a harmonic mean of 13.8."]}, "run_times": {"this_property": ["r²SCAN single point with band energies, 37 runs (16 atoms, 196 k-points): from 13 s (bands at 98 k-points) to 80 s (bands at 589 k-points) on 16 vCPUs, summing to 27 min.", "BoltzTraP2, band interpolation and Boltzmann transport, 5 runs (16 atoms, 11 bands): from 5 s (44 irreducible k-points) to 18 s (1,377 irreducible k-points) on 4 vCPUs (Intel Xeon), summing to 44 s.", "BoltzTraP2, band interpolation and Boltzmann transport, 2 runs (16 atoms, 11 bands): 68 s (3,750 irreducible k-points) and 9.3 min (10,008 irreducible k-points) on 32 vCPUs (AMD EPYC).", "Together these used 13 vCPU-hours."]}}